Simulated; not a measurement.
{"formula": "C8H10N6O2", "space_group": "P2_1/c", "property": "band gap", "method": {"name": "HSE06, without phonons or spin–orbit coupling, but for the values that name the coupling", "program": "dft", "known_error": ""}, "notes": ["HSE06's band edges were sought on its k-mesh, at points where the ground state's bands lie at or near their edges, and where its own levels pointed to a narrower gap. So a place that symmetry doesn't fix is usually taken from those bands, and is only rough.", "Coordinates of k are in the reciprocal axes of the conventional cell."], "structure": {"cell": {"a": 3.936, "b": 8.959, "c": 13.274, "beta": 94.61}, "sites": [["C", "4e", 0.0405, 0.156, 0.0233], ["C", "4e", 0.0677, 0.6025, 0.5833], ["C", "4e", 0.1913, 0.5991, 0.3166], ["C", "4e", 0.2237, 0.0079, 0.7355], ["H", "4e", 0.0356, 0.1786, 0.8631], ["H", "4e", 0.0829, 0.7618, 0.4625], ["H", "4e", 0.1026, 0.116, 0.7247], ["H", "4e", 0.3167, 0.1731, 0.0322], ["H", "4e", 0.3458, 0.6053, 0.5967], ["O", "4e", 0.2904, 0.7299, 0.3092], ["N", "4e", 0.0541, 0.5486, 0.4015], ["N", "4e", 0.3887, 0.5395, 0.1609], ["N", "4e", 0.4649, 0.0833, 0.4026]], "relaxed_in": "r²SCAN+rVV10", "starting_structure": "a measured one from the Crystallography Open Database"}, "values": {"band_gap_eV": 3.67, "gap_type": "indirect, but nearly direct", "valence_top_at": "near k = (0.5, 0.04, −0.38)", "conduction_bottom_at": "zone-boundary point k = (0.5, 0, 0)", "least_direct_gap_eV": 3.69, "least_direct_gap_at": "near k = (0.5, 0, −0.26)", "band_gap_with_spin_orbit_eV": 3.68}, "ground_state": {"method": "r²SCAN+rVV10", "program": "dft", "energy_above_hull_meV_per_atom": 321, "band_gap_eV": 2.58, "magnetic_order": "none"}, "notes_on_the_results": {"notes": ["At their nearest, the two edges' k-points lie 0.18 Å⁻¹ apart.", "The gap with spin–orbit coupling is HSE06's, plus the 0.01 eV that the coupling adds to the gap in r²SCAN on this structure."]}, "run_times": {"this_property": ["HSE06 single point with band energies (52 atoms, 24 k-points, bands at 8 k-points): 30 s on 16 vCPUs (AMD EPYC).", "r²SCAN single point (52 atoms, 20 k-points): 15 s on 4 vCPUs (Intel Xeon).", "r²SCAN single point (52 atoms, 84 k-points): 8 s on 16 vCPUs (AMD EPYC).", "r²SCAN single point with band energies, 3 runs (52 atoms, 20 k-points): from 13 s (bands at 58 k-points) to 42 s (bands at 72 k-points) on 16 vCPUs, summing to 69 s.", "r²SCAN+SOC single point with band energies (52 atoms, 20 k-points, with a search for the band edges over many further k-points): 15 s on 16 vCPUs (AMD EPYC).", "Together these used 34 vCPU-minutes.", "Of these, the runs added for a study of the band edges with spin–orbit coupling (methods run: r²SCAN, r²SCAN+SOC) used 26 vCPU-minutes.", "A calculation may also rest on runs that weren't added for it."]}}